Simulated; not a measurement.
{"series": "Knocking Mo, kicked with any ligands of its own, off bare Mo(110), along the normal, after a modification (12 in the cell, or 14.3 per nm²)", "what_changes": "the modifier, and with it the site", "about": "These values are gathered from the members' own records, and the series may have further members that aren't given here. A pair of members is compared in the methods that have both. The methods disagree on it if two put it in opposite orders, each by more than any stated margin, and it's otherwise too close to tell if one is within that margin. Signs are counted likewise. A percentage is null where the mean size is within the margin. Agreement between methods doesn't show that they're right.", "quantities": [{"quantity": "the frozen removal energy, in eV", "methods_and_checks": ["In VASP, on few k-points. The energy to take the kicked atoms far away with every atom frozen, theirs and the slab's, as single points on the r²SCAN structure. The slab and the free atoms are each neutral, and each the lowest that a few starting spins led to. The other methods start from r²SCAN's electronic states, and only rVV10 has long-range dispersion. Nothing relaxes, so it's more than a desorption energy. It can't be measured."], "members": [{"member": "added Br: MoBr₃ from atom 54, with 3 bonds to Br", "r²SCAN": 1.68, "r²SCAN+rVV10": 2.22, "PBEsol": 2.1, "RPBE": 0.87}, {"member": "added H: Mo from atom 32, with 13 bonds to H and Mo", "r²SCAN": 7.87, "r²SCAN+rVV10": 8.27, "PBEsol": 9.55, "RPBE": 7.54}], "agreement": {"margin": 0.1, "all methods": {"on_each_member's_sign": {"agree": 2, "disagree": 0}, "on_each_pair's_order": {"agree": 1, "disagree": 0}}, "r²SCAN+rVV10 against r²SCAN": {"on_each_member's_sign": {"agree": 2, "disagree": 0}, "on_each_pair's_order": {"agree": 1, "disagree": 0}, "mean_difference": 0.47, "mean_absolute_difference_as_percent_of_the_mean_size": 9.8, "mean_absolute_difference_in_changes_between_members_as_percent_of_their_mean_size": 2.3}, "PBEsol against r²SCAN": {"on_each_member's_sign": {"agree": 2, "disagree": 0}, "on_each_pair's_order": {"agree": 1, "disagree": 0}, "mean_difference": 1.05, "mean_absolute_difference_as_percent_of_the_mean_size": 22.0, "mean_absolute_difference_in_changes_between_members_as_percent_of_their_mean_size": 20.4}, "RPBE against r²SCAN": {"on_each_member's_sign": {"agree": 2, "disagree": 0}, "on_each_pair's_order": {"agree": 1, "disagree": 0}, "mean_difference": -0.57, "mean_absolute_difference_as_percent_of_the_mean_size": 11.9, "mean_absolute_difference_in_changes_between_members_as_percent_of_their_mean_size": 7.8}}}]}